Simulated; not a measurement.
{"formula": "C16H10CuN12", "space_group": "P-1", "property": "orbital make-up of the electronic states", "method": {"name": "r²SCAN+rVV10, with Löwdin's projections of the states", "program": "our DFT code", "known_error": "In our tests on 61 crystals, our DFT code and VASP agreed within 0.05 eV on a centre and 1 point on a share nine times in ten, but another choice of orbitals often changes a share by 10 to 60% of itself, and typically moves a centre by 0.1 eV, or by 0.3 for an early metal's d and 0.7 for a metal's p."}, "notes": ["Our DFT code projects the states on free atoms' orbitals, made orthogonal by Löwdin's method, and our own script averages over energy, so counts and shares are approximate.", "A shell's centre is the mean energy of the middle 80% of its filled states, over all its element's atoms, and its marks are the means around their 10% and 90% points. Its count includes its share of the bonds, so a formally empty shell has one too.", "What a shell has below the lowest energy that is counted, as in the 2s bands of N, O and F, is left out, so its count can be short.", "Energies are from the valence-band top, and states are counted down to −12 eV. A shell may have gaps between its marks, so its centre is a mean and needn't be a level. Weight in a distant band can pull a mark far out, and the centre too.", "The shares of the highest filled and the lowest empty state are means over any states that are degenerate with them. Those within 0.3 eV can differ, since a flatter band nearby can outweigh that state.", "The rest of the states lies in shells that aren't named, such as most elements' outer s, or in no orbital, as between the atoms. Most metals' empty p shells aren't projected on, so their neighbours' counts and shares take in part of that weight.", "The remaining notes are on the crystal's structure and ground state.", "Without a U, the gap in r²SCAN+rVV10 of a compound with moments on an open d shell can be several times too narrow.", "r²SCAN+rVV10 can choose the wrong magnetic order, or give one to a crystal that really has none."], "caution": "The crystal's structure or ground state is in some doubt; see the notes after the results.", "structure": {"cell": {"a": 7.609, "b": 8.148, "c": 13.977, "alpha": 95.76, "beta": 99.96, "gamma": 104.87}, "sites": [["Cu", "2i", 0.2727, 0.2409, 0.1052], ["C", "2i", -0.0086, 0.553, 0.8927], ["C", "2i", 0.0764, 0.0577, 0.7188], ["C", "2i", 0.1533, 0.0722, 0.8874], ["C", "2i", 0.167, 0.736, 0.5496], ["C", "2i", 0.1874, 0.6419, 0.4662], ["C", "2i", 0.2091, 0.6834, 0.6405], ["C", "2i", 0.2515, 0.4977, 0.4775], ["C", "2i", 0.2712, 0.391, 0.3926], ["C", "2i", 0.2712, 0.5377, 0.644], ["C", "2i", 0.3238, 0.1848, 0.3011], ["C", "2i", 0.2886, 0.5626, 0.8851], ["C", "2i", 0.3642, 0.0358, 0.2553], ["C", "2i", 0.3754, 0.9017, 0.1036], ["C", "2i", 0.4272, 0.9145, 0.3036], ["C", "2i", 0.4374, 0.7743, 0.146], ["C", "2i", 0.4656, 0.7826, 0.2474], ["N", "2i", 0.0451, 0.0963, 0.6403], ["N", "2i", 0.1291, 0.4064, 0.0781], ["N", "2i", 0.1052, 0.9925, 0.7989], ["N", "2i", 0.1113, 0.4939, 0.8574], ["N", "2i", 0.1993, 0.1247, 0.9713], ["N", "2i", 0.2595, 0.4311, 0.3027], ["N", "2i", 0.2911, 0.3025, 0.247], ["N", "2i", 0.3097, 0.2351, 0.3938], ["N", "2i", 0.2945, 0.447, 0.5648], ["N", "2i", 0.3187, 0.1368, 0.47], ["N", "2i", 0.3407, 0.0304, 0.1567], ["N", "2i", 0.4507, 0.6141, 0.9016], ["H", "2i", 0.1137, 0.8466, 0.544], ["H", "2i", 0.1501, 0.6754, 0.3938], ["H", "2i", 0.1993, 0.0364, 0.4506], ["H", "2i", 0.1918, 0.7521, 0.7072], ["H", "2i", 0.3038, 0.4913, 0.7129], ["H", "2i", 0.3093, 0.215, 0.5302], ["H", "2i", 0.3531, 0.9022, 0.0249], ["H", "2i", 0.4474, 0.9257, 0.3828], ["H", "2i", 0.463, 0.6719, 0.0997], ["H", "2i", 0.5157, 0.6868, 0.2831]], "relaxed_in": "r²SCAN+rVV10", "starting_structure": "a measured one from the Crystallography Open Database"}, "values": {"filled_shells": {"Cu 3d": {"electrons_per_atom": 9.2, "centre_eV": -2.13, "lower_mark_eV": -4.9, "upper_mark_eV": -0.4}, "C 2p": {"electrons_per_atom": 2.5, "centre_eV": -5.02, "lower_mark_eV": -9.7, "upper_mark_eV": -1.5}, "N 2p": {"electrons_per_atom": 3.6, "centre_eV": -4.11, "lower_mark_eV": -9.3, "upper_mark_eV": -0.7}, "H 1s": {"electrons_per_atom": 0.6, "centre_eV": -6.15, "lower_mark_eV": -9.9, "upper_mark_eV": -3.4}}, "shares_within_0.3_eV_of_the_valence_band_top_percent": {"N 2p": 62, "Cu 3d": 24, "C 2p": 8, "the rest": 6}, "shares_within_0.3_eV_of_the_conduction_band_bottom_percent": {"Cu 3d": 59, "N 2p": 22, "C 2p": 4, "H 1s": 1, "the rest": 14}, "shares_of_the_highest_filled_state_percent": {"N 2p": 69, "Cu 3d": 18, "C 2p": 5, "the rest": 8}, "shares_of_the_lowest_empty_state_percent": {"Cu 3d": 59, "N 2p": 22, "C 2p": 4, "H 1s": 1, "the rest": 15}, "other_spins_edge_below_the_valence_band_top_eV": 0.03, "other_spins_edge_above_the_conduction_band_bottom_eV": 1.07, "top_and_bottom_have_opposite_spins": true}, "ground_state": {"method": "r²SCAN+rVV10", "program": "our DFT code", "energy_above_hull_meV_per_atom": 301, "magnetic_order": "ferromagnetic", "kind_of_order_is_decided_in_this_method": false}, "notes_on_the_results": {"notes": ["The remaining notes are on the crystal's structure and ground state.", "The magnetic order is undecided, since the lowest states are too close to rank with confidence."]}, "run_times": {"this_property": ["Our DFT code, r²SCAN+rVV10 single point with density of states (78 atoms, 48 k-points, 224-point k-mesh for the density of states, spin-polarised): 7.8 min on 16 vCPUs (AMD EPYC)."]}}